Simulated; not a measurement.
{"formula": "Cu2ZnIn2S5", "space_group": "Cm", "property": "point defect", "of": {"defect": "N on S's site", "site": ["S", "2a", 0.3004, 0, 0.5311]}, "method": {"name": "HSE06 supercell at one k-point, with the atoms held where r²SCAN left them after a search in PBEsol, and corrected for its size", "program": "VASP 6.6.1, with our DFT code for the band gap and the permittivities, and pydefect 0.10.1 for the correction"}, "notes": ["Only the nearest neighbours are listed, so longer bonds may be left out.", "A shallow level's depth isn't the hybrid's own, since the model takes its mass and permittivity from the study in r²SCAN.", "The remaining notes are on the crystal's structure and ground state.", "r²SCAN puts Cu's and Ag's filled d levels too high, so such a compound's gap is typically 0.6 to 1.1 eV too narrow, and can close."], "caution": "Some of these results are doubtful; see the notes after them.", "structure": {"cell": {"a": 20.263, "b": 3.91, "c": 5.477, "beta": 105.68}, "sites": [["Cu", "2a", 0, 0, 0], ["Cu", "2a", 0.1998, 0, 0.2017], ["Zn", "2a", 0.4062, 0, 0.4154], ["In", "2a", 0.5965, 0, 0.6031], ["In", "2a", 0.8025, 0, 0.8183], ["S", "2a", 0.1005, 0, 0.3269], ["S", "2a", 0.3004, 0, 0.5311], ["S", "2a", 0.4963, 0, 0.7749], ["S", "2a", 0.7001, 0, 0.98], ["S", "2a", 0.9073, 0, 0.1755]], "relaxed_in": "r²SCAN", "starting_structure": "a calculated one from the Materials Project"}, "values": {"host_band_gap_eV": 1.16, "stable_charges": [0, -1], "transition_levels": [{"charges": "0/-1", "above_valence_band_eV": 0.09, "below_conduction_band_eV": 1.07, "kind": "shallow acceptor"}]}, "ground_state": {"method": "r²SCAN", "program": "our DFT code", "energy_above_hull_meV_per_atom": 12, "magnetic_order": "none"}, "notes_on_the_results": {"notes": ["Charges from +1 to −1 were calculated, in a supercell of 50 atoms whose images lie 9.5 Å apart. There, at one mean-value k-point, away from Γ, VASP relaxed twelve defect structures with PBEsol, and then, with r²SCAN, the best at each charge that the defect held. A relaxation stops, often at its first step in the second functional, once it is predicted to gain under 4 meV more in the first or 8 meV in the second, and that gain is counted. One that runs out of steps may have up to 50 meV left. The size correction (after Kumagai and Oba) uses a static permittivity of 10.5 to 10.9 by axis, from our DFT code's perturbation theory with r²SCAN. That functional gives this crystal a direct gap of only 0.32 eV, so the permittivity is a rough one, from a coarse k-mesh that avoids the points of high symmetry. Of three sites it is on the one that is lowest at a charge of −1, by 0.53 and 0.81 eV in PBEsol. Its other charges were started only there, and on another site its levels may differ. Of the five sites that S has, only three were calculated.", "VASP then ran HSE06 on two of the defect's structures and on the perfect cell, with the atoms held. Those are the states that were stable in r²SCAN or might become so, and the hybrid hasn't tested any other charge. The valence-band top is the perfect cell's highest level, moved by r²SCAN's step from its k-point to the true top, and the gap of 1.2 eV is HSE06's by our DFT code.", "As the Fermi level rises through the gap, the defect's charge goes from 0 to −1. (0/−1) is shallow: no deeper state of its hole was found, and a hydrogen-like model with a calculated band mass of 0.74 free-electron masses binds it by roughly 0.089 eV. No positive state was found to be stable in the gap.", "Counting from the valence-band top, the study from r²SCAN's energies, in the same gap, has (0/−1) shallow, about 0.089 eV from the valence-band top by a hydrogen-like model.", "At a charge of −1, it has 1 Cu at 2.00 Å, 1 Zn at 2.00 Å and 2 In at 2.13 Å, where S had 1 Cu at 2.33 Å, 1 Zn at 2.39 Å and 2 In at 2.50 Å.", "In HSE06 some of the charge is in a band at a charge of 0, so that state is left out.", "At a charge of −1 at least one starting structure didn't settle, or rearranged the whole cell, and is left out.", "These further numbers aren't settled. A state at a charge of 0 isn't counted, since some of the charge is in a band. If it is counted, then by HSE06's own states, at 0 and −1, (0/−1) lies 0.00 eV above the valence-band top. The energy of so spread a hole depends on the cell. At its one k-point, the perfect crystal's highest filled level lies 0.32 eV below the valence-band top, and the hole gains up to 0.13 eV by exchange with itself."], "on_the_method": {"known_error": "Only two deep acceptors' levels were checked, which were 0.06 and 0.13 eV deeper than measured."}}, "run_times": {"this_property": ["Our DFT code, r²SCAN single point (10 atoms, 48 k-points): 11 s on 4 vCPUs (Intel Xeon 6975P-C).", "Our DFT code, HSE06 single point (10 atoms, 100 k-points): 2.9 min on 16 vCPUs (AMD EPYC).", "Our DFT code, r²SCAN single point with band energies (10 atoms, 100 k-points, bands at 4 k-points): 15 s on 4 vCPUs (AMD EPYC).", "Our DFT code, r²SCAN DFPT permittivity and Born charges with their ground state (10 atoms, 48 k-points): 2.2 min on 16 vCPUs (AMD EPYC).", "Our DFT code, r²SCAN DFPT Γ-point phonons with their ground state (10 atoms, 48 k-points): 14 min on 16 vCPUs (AMD EPYC).", "pydefect, finite-size charge corrections, 12 runs: 2 to 3 s each on 4 vCPUs, summing to 25 s.", "Its runs, timed or not, include those on the perfect crystal, and the semilocal search for the defect's structures."]}}